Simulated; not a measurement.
{"formula": "CrB3", "space_group": "R-3m", "property": "magnetic ground state among collinear orders", "method": {"name": "r²SCAN", "program": "dft", "known_error": "On insulators without a U in our tests, it told rightly whether a magnet has a net moment or is an antiferromagnet in 124 of 135, missed measured ordered moments by 0.4 μB on average, and gave an order to 9 of 22 that really have none. Its competing phases and elements may have used one too. Put on one zero, their energies agreed within 0.13 meV per atom in nine of ten, but about one magnetic run in fifty ended in another state."}, "notes": ["The moments are spins alone, and a site's is that within a sphere whose radius is about 0.4 of its atom's shortest bond.", "r²SCAN puts the magnetic metals Cr, Fe and Co too low in energy beside many of their compounds, so one that has been made can seem unstable, most of all where that element is among its competing phases.", "In an intermetallic compound, boride, carbide or silicide of a transition metal, the gap in r²SCAN can be too wide as well as too narrow."], "caution": "Some of these results are doubtful; see the notes after them.", "values": {"magnetic_order": "antiferromagnetic", "kind_of_order_is_decided_in_this_method": true, "net_moment_μB_per_formula_unit": 0.0, "site_moments_μB": {"Cr": [1.45, -1.45]}, "list_of_orders": [{"order": "the ground state's order (spins opposed in all of the Cr–Cr pairs at 2.88 Å and all at 2.95 Å)", "energy_meV_per_magnetic_atom": -166}, {"order": "spins opposed in all of the Cr–Cr pairs at 2.88 Å and 2/3 at 2.95 Å (0.8 μB on Cr)", "energy_meV_per_magnetic_atom": -18.6}, {"order": "spins opposed in all of the Cr–Cr pairs at 2.88 Å and none at 2.95 Å (0.6 μB on Cr)", "energy_meV_per_magnetic_atom": -10.2}, {"order": "no moments", "energy_meV_per_magnetic_atom": 0}]}, "structure": {"cell": {"a": 5.106, "c": 8.689}, "sites": [["Cr", "6c", 0, 0, 0.1655], ["B", "18f", 0.3325, 0, 0]], "relaxed_in": "r²SCAN", "starting_structure": "a guess, made by putting other elements into another crystal's structure, and relaxing or resizing it with learned potentials"}, "ground_state": {"method": "r²SCAN", "program": "dft", "energy_above_hull_meV_per_atom": 71}, "notes_on_the_results": {"notes": ["By their coarse meshes of k-points, the list's energies can be several meV off.", "Spins are opposed in all of the Cr–Cr pairs at 2.88 Å and in all at 2.95 Å. The spins form alternating (101) layers, 1.3 to 2.6 Å apart.", "This is the lowest state found from 23 collinear starts. The list's distances and energies, per Cr, are from rougher runs with fewer k-points, on one structure close to the final one. With the two compared states relaxed and with the full k-points, this state lies 103 meV per Cr below the state without moments. In the list, the states at −18.6, −10.2 and 0 are metals."]}}